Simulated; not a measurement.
{"formula": "ZrRuAl", "space_group": "Pnma", "property": "relaxed structure and formation energy", "method": {"name": "r²SCAN", "program": "dft", "known_error": "On alloys and other crystals with few anions or none in our tests, it missed measured formation enthalpies by 0.05 eV per atom and volumes by 1.5% on average. Its competing phases and elements may have used any of our builds. Put on one zero, their energies agreed within 0.13 meV per atom in nine of ten, but about one magnetic run in fifty ended in another state."}, "notes": ["A learned potential took the relaxation's first steps, and DFT finished it. No distortion of lower symmetry was looked for, except any that an order of spins or orbitals brings, so the crystal may be unstable against one.", "The hull is built from a list of measured and predicted phases of these elements, in the same method. Most of those were relaxed by a learned potential and then loosely by DFT, which in a few left the potential's cell as it was.", "In our tests the cohesive energies of 22 transition metals missed by 0.4 eV per atom on average, and a compound carries its elements' errors in proportion.", "The states at the Fermi level are averaged over about 0.1 eV.", "The formation energy is relative to ω-Zr (lower in r²SCAN than its usual form), hcp Ru and fcc Al.", "Our list of phases has no other structure of this formula, so none was compared."], "values": {"formation_energy_eV_per_atom": -0.669, "energy_above_hull_meV_per_atom": 79, "cohesive_energy_eV_per_atom": 5.86, "band_gap_eV": 0.0, "states_at_fermi_level_per_eV_per_atom": 0.56, "unenhanced_sommerfeld_coefficient_mJ_per_K2_per_mol_of_atoms": 1.32, "density_g_per_cm3": 7.12, "volume_Å3_per_atom": 17.06, "magnetic_order": "none", "dimensions_of_bonding": 3, "is_polar": false, "nearest_neighbours_Å": {"Ru–Al": 2.55, "Zr–Ru": 2.69}, "neighbours": {"Zr": "5 Ru (1 at 2.69, 2 at 2.78 and 2 at 2.95 Å), 6 Al at 2.99 to 3.15 Å and 4 Zr (2 at 3.35 and 2 at 3.46 Å)", "Ru": "4 Al (1 at 2.55, 1 at 2.56 and 2 at 2.61 Å) and 5 Zr (1 at 2.69, 2 at 2.78 and 2 at 2.95 Å)", "Al": "4 Ru (1 at 2.55, 1 at 2.56 and 2 at 2.61 Å), 2 Al at 2.90 Å and 6 Zr at 2.99 to 3.15 Å [distorted cuboctahedron]"}, "shortest_distances_of_other_pairs_Å": {"Ru–Ru": 3.7}, "lowest_mixture_of_other_formulas": [{"formula": "Zr6Ru5Al7", "space_group": "P6_3/mcm", "share_of_atoms": 0.727, "formation_energy_eV_per_atom": -0.745, "structure_is_by_analogy": true}, {"formula": "Zr3Ru4Al", "space_group": "R-3m", "share_of_atoms": 0.242, "formation_energy_eV_per_atom": -0.751, "structure_is_by_analogy": true}, {"formula": "RuAl2", "space_group": "Fddd", "share_of_atoms": 0.03, "formation_energy_eV_per_atom": -0.769, "structure_is_from": "the Materials Project"}], "energy_above_that_mixture_meV_per_atom": 79}, "structure": {"cell": {"a": 6.315, "b": 4.215, "c": 7.689}, "sites": [["Zr", "4c", 0.033, 0.25, 0.1767], ["Ru", "4c", 0.2471, 0.25, 0.8749], ["Al", "4c", 0.1427, 0.25, 0.5545]], "relaxed_in": "r²SCAN", "before_relaxation": {"source": "a calculated one from the Alexandria database", "space_group": "Pnma", "cell": {"a": 6.352, "b": 4.228, "c": 7.742}, "sites": [["Zr", "4c", 0.0352, 0.25, 0.1761], ["Ru", "4c", 0.2479, 0.25, 0.8738], ["Al", "4c", 0.1427, 0.25, 0.5544]]}}, "notes_on_the_results": {"notes": ["No lower state came from starting with parallel or opposed spins."]}, "run_times": {"relaxation_and_ground_state": ["The learned potential PET-MAD, first guess at the structure, which DFT may not use (12 atoms): 13 s on 4 vCPUs (AMD EPYC).", "r²SCAN single point, 9 runs (12 atoms): from 12 s (192 k-points, light settings) to 37 s (420 k-points) on 4 vCPUs, summing to 3.2 min.", "r²SCAN single point, 3 runs (spin-polarised, light settings): from 13 s (12 atoms, 144 k-points) to 37 s (24 atoms, 96 k-points) on 16 vCPUs (Intel Xeon), summing to 82 s.", "r²SCAN relaxation (12 atoms, 200 k-points, 6 steps): 9 s on 16 vCPUs (Intel Xeon).", "r²SCAN single point with band energies (12 atoms, 224 k-points, bands at 212 k-points): 12 s on 16 vCPUs (Intel Xeon).", "Together these used 41 vCPU-minutes."]}}